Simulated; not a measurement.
{"formula": "Mn2CrTaO6", "space_group": "R3", "property": "magnetic ordering temperature, exchange couplings and magnons", "method": {"name": "r²SCAN linear response, with a classical Monte Carlo", "program": "The DFT code and UppASD 6.0.2"}, "notes": ["The spins are turned slightly, with all the electrons free to relax, and the energy is mapped on E = −Σ J e·e over pairs of unit vectors, so a positive J favours parallel spins.", "The magnons are from linear spin-wave theory without anisotropy.", "The response leaves out the U with which the crystal was relaxed.", "The Curie–Weiss temperature is much rougher than an ordering temperature, and can have the wrong sign where couplings compete.", "A coupling's neighbours are the number of such pairs that an atom of its first site has, on average.", "An element's sites are numbered as they come in the structure.", "The values leave out spin–orbit coupling.", "The remaining notes are on the crystal's structure and ground state.", "In our tests on oxides, the gap in r²SCAN with a U missed measured ones by 0.5 eV on average, and was about as often too wide as too narrow.", "r²SCAN+U can choose the wrong magnetic order, or give one to a crystal that really has none."], "caution": "Some of these results are doubtful; see the notes after them.", "values": {"neel_temperature_K": 62, "mean_field_temperature_K": 107, "curie_weiss_temperature_K": -238, "model_keeps_the_order": true, "magnon_bandwidth_meV": 26, "fastest_magnon_speed_km_per_s": 3.1, "slowest_magnon_speed_km_per_s": 2.1, "mean_spins_with_what_they_induce_μB": {"Mn1": 4.96, "Mn2": 4.94, "Cr": 2.94}, "chief_couplings": [{"pair": "Mn2–Cr", "distance_Å": 3.06, "neighbours": 1, "spins": "parallel", "J_meV": -6.9}, {"pair": "Mn2–Cr", "distance_Å": 3.39, "neighbours": 3, "spins": "opposed", "J_meV": -8.8}, {"pair": "Mn1–Cr", "distance_Å": 3.11, "neighbours": 3, "spins": "opposed", "J_meV": -5.7}, {"pair": "Mn1–Cr", "distance_Å": 3.91, "neighbours": 1, "spins": "parallel", "J_meV": 0.47}, {"pair": "Mn1–Mn2", "distance_Å": 3.74, "neighbours": 3, "spins": "parallel", "J_meV": -4.2}, {"pair": "Mn1–Mn2", "distance_Å": 3.86, "neighbours": 3, "spins": "opposed", "J_meV": -4.0}, {"pair": "Mn1–Mn1", "distance_Å": 5.49, "neighbours": 6, "spins": "opposed", "J_meV": -1.8}, {"pair": "Mn2–Mn2", "distance_Å": 5.49, "neighbours": 6, "spins": "opposed", "J_meV": -1.1}]}, "structure": {"cell": {"a": 5.252, "c": 13.742}, "sites": [["Mn", "3a", 0, 0, 0], ["Mn", "3a", 0, 0, 0.493], ["Cr", "3a", 0, 0, 0.7157], ["Ta", "3a", 0, 0, 0.2176], ["O", "9b", 0.0571, 0.3426, 0.2915], ["O", "9b", 0.0588, 0.7135, 0.7915]], "relaxed_in": "r²SCAN+U (U = 1.7 eV on Mn and 1 eV on Cr)", "starting_structure": "a calculated one from the Alexandria database"}, "ground_state": {"method": "r²SCAN+U", "program": "dft", "energy_above_hull_meV_per_atom": 44, "magnetic_order": "antiferromagnetic"}, "notes_on_the_results": {"notes": ["In this calculation it is an insulator.", "All of one atom's couplings add up to: Mn1 +21.1, Mn2 +20.8, Cr +37.5 meV. In such a sum each counts as positive where it favours this order. The model fades them out between 7 and 14 Å, and each sum is of the faded ones, though the chief couplings are given whole. In the model, parallel spins lie 45 meV per spin above this order, with the structure held.", "In the model this order is stable against every small turn, so no spiral, canting or other order lies lower.", "Couplings that oppose this order cancel 42% of those that favour it. The Monte Carlo's figure is sensitive to errors in that share.", "The response is on a k-mesh of 98 points, with a smearing of 0.05 eV.", "With the same couplings, quantum spins that all had one S would have mean-field and Curie–Weiss temperatures (S + 1)/S times as large as these classical ones. But the model's moments differ in size, and if the real spins do too, no such factor holds.", "For Cr, Mn, Fe and Ni, r²SCAN's couplings are usually too strong (judging by Alaei et al., arXiv:2504.15764). Classical spins order too low, which partly hides that in the temperature."]}, "run_times": {"this_property": ["r²SCAN single point (20 atoms, 75 k-points, spin-polarised, light settings): 27 s on 4 vCPUs (AMD EPYC).", "r²SCAN single point with exchange couplings (20 atoms, 98 k-points, spin-polarised): 4.3 min on 16 vCPUs (Intel Xeon).", "UppASD, classical Heisenberg Monte Carlo temperature scan with the model's ground state and spin waves (6 spins and 948 couplings per cell, supercells of some thousands of spins): 2.6 min on 2 vCPUs (AMD EPYC).", "Together these used 76 vCPU-minutes."]}}